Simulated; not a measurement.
{"formula": "TlSn2Br5", "space_group": "I4/mcm", "property": "Bader charges", "method": {"name": "r²SCAN+rVV10, with Bader's analysis of the density", "program": "our DFT code", "known_error": "In our tests on over 100 crystals, our DFT code's and VASP's mean charges of an element differed by 0.01 e in the median, and by about 0.3 e at most, in perchlorates, where our DFT code's match a calculation with all the electrons."}, "notes": ["A Bader charge is not an oxidation state: in a salt it's usually smaller, and in an alloy it also counts how the atoms share the space.", "Our own script averages the atoms' charges, and gives any maximum of the density on a bond between two like atoms of a non-metal or metalloid to those atoms.", "The values leave out spin–orbit coupling.", "The remaining notes are on the crystal's structure and ground state.", "Without spin–orbit coupling, the gap in r²SCAN+rVV10 of a halide of Tl or Pb is typically about 10% too narrow."], "structure": {"cell": {"a": 8.291, "c": 14.249}, "sites": [["Tl", "4a", 0, 0, 0.25], ["Sn", "8h", 0.1749, 0.6749, 0], ["Br", "4c", 0, 0, 0], ["Br", "16l", 0.1604, 0.6604, 0.3606]], "relaxed_in": "r²SCAN+rVV10", "starting_structure": "a calculated one from the Materials Project"}, "values": {"mean_charges_e": {"Tl": 0.72, "Sn": 1.18, "Br": -0.62}, "mean_basin_volumes_Å3": {"Tl": 30.1, "Sn": 23.0, "Br": 33.7}}, "ground_state": {"method": "r²SCAN+rVV10", "program": "our DFT code", "energy_above_hull_meV_per_atom": 0, "magnetic_order": "none"}, "run_times": {"this_property": ["Our DFT code, r²SCAN+rVV10 single point with Bader charges (16 atoms, 75 k-points): 28 s on 4 vCPUs (AMD EPYC)."]}}